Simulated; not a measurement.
{"formula": "Ti2Se3", "space_group": "R-3", "property": "magnetic ground state among collinear orders", "method": {"name": "r²SCAN", "program": "dft", "known_error": "On metals with no moment on V to Ni or in an f shell in our tests, it told rightly whether a magnet has a net moment or is an antiferromagnet in 4 of 7, gave moments to 7 of 18 that have no magnetic order, and made weak magnets' moments several times too large. Its competing phases and elements may have used one too. Put on one zero, their energies agreed within 0.13 meV per atom in nine of ten, but about one magnetic run in fifty ended in another state."}, "notes": ["The moments are spins alone, and a site's is that within a sphere whose radius is about 0.4 of its atom's shortest bond.", "A label such as Ti1 counts that element's sites, in the structure's order.", "The polarisation is averaged over about 0.1 eV.", "Without a U, r²SCAN can turn an insulating sulfide or selenide with moments into a metal, as r²SCAN did GaV₄S₈ in our tests, though most such metals had no gap in HSE06 either.", "r²SCAN can give a metal moments that are too large, or that the real one lacks, and can choose the wrong order."], "caution": "Some of these results are doubtful; see the notes after them.", "structure": {"cell": {"a": 6.298, "c": 17.931}, "sites": [["Ti", "3a", 0, 0, 0], ["Ti", "3b", 0, 0, 0.5], ["Ti", "6c", 0, 0, 0.163], ["Se", "18f", 0.0007, 0.3375, 0.9181]], "relaxed_in": "r²SCAN", "starting_structure": "a calculated one from the Alexandria database"}, "values": {"magnetic_order": "ferromagnetic", "kind_of_order_is_decided_in_this_method": false, "net_moment_μB_per_formula_unit": 0.81, "magnetisation_T": 0.092, "site_moments_μB": {"Ti1": 0.04, "Ti2": 0.7, "Ti3": 0.32}, "spin_polarisation_at_fermi_level_percent": 7, "list_of_orders": [{"order": "parallel spins (0.2 to 0.5 μB on Ti)", "energy_meV_per_magnetic_atom": 0}, {"order": "spins opposed in 2/3 of the Ti2–Ti2 pairs at 6.28 Å and 1/3 at 7.00 Å (0.6 μB on only 1/3 of the Ti)", "energy_meV_per_magnetic_atom": 1.5}, {"order": "spins opposed in 2/3 of the Ti2–Ti2 pairs at 6.28 Å and 2/3 at 7.00 Å (0.5 μB on only 1/3 of the Ti)", "energy_meV_per_magnetic_atom": 10.6}]}, "ground_state": {"method": "r²SCAN", "program": "dft", "energy_above_hull_meV_per_atom": 3}, "notes_on_the_results": {"notes": ["By their coarse meshes of k-points, the list's energies can be several meV off.", "The magnetic order is undecided, since the lowest states are too close to rank with confidence. One of them has opposed spins and no net moment, and the values are for another.", "This is the lowest state found from eight collinear starts. The list's distances and energies, per magnetic atom, are from rougher runs with fewer k-points, on the structure relaxed from parallel spins. With the two compared states relaxed and with the full k-points, the best other state (spins opposed in 1/3 of the Ti2–Ti3 pairs at 3.62 Å, all of Ti3–Ti3 at 5.85 Å, 2/3 of Ti2–Ti2 at 6.28 Å and 1/3 at 7.00 Å) lies 2.5 meV per magnetic atom higher. The list leaves out further states, from +11.5 up. The atoms that count as magnetic here are 1/4 of the Ti."]}}